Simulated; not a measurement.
{"formula": "Ni6O7", "space_group": "P-1", "property": "magnetic ground state among collinear orders", "method": {"name": "r²SCAN+U (U = 2.4 eV on Ni)", "program": "dft", "known_error": "On oxides and halides with a U in our tests, it told rightly whether a magnet has a net moment or is an antiferromagnet in 158 of 184, missed measured ordered moments by 0.3 μB on average, and gave an order to 10 of 11 that really have none. Its competing phases and elements may have used one too. Put on one zero, their energies agreed within 0.13 meV per atom in nine of ten, but about one magnetic run in fifty ended in another state."}, "notes": ["The moments are spins alone, and a site's is that within a sphere whose radius is about 0.4 of its atom's shortest bond.", "A label such as Ni1 counts that element's sites, in the structure's order.", "In our tests on oxides of divalent Mn or Ni, the gap in r²SCAN with a U was mostly too narrow, by up to 1.8 eV."], "caution": "Some of these results are doubtful; see the notes after them.", "structure": {"cell": {"a": 5.039, "b": 5.809, "c": 8.915, "alpha": 89.83, "beta": 83.59, "gamma": 73.02}, "sites": [["Ni", "1a", 0, 0, 0], ["Ni", "1c", 0, 0.5, 0], ["Ni", "2i", 0.1459, 0.2124, 0.7163], ["Ni", "2i", 0.2741, 0.9315, 0.4316], ["Ni", "2i", 0.2881, 0.4283, 0.4279], ["Ni", "2i", 0.4237, 0.1469, 0.1472], ["Ni", "2i", 0.4385, 0.6368, 0.1434], ["O", "2i", 0.0062, 0.2302, 0.5112], ["O", "2i", 0.1693, 0.4804, 0.2106], ["O", "2i", 0.1674, 0.9333, 0.1993], ["O", "2i", 0.2924, 0.1839, 0.9273], ["O", "2i", 0.3, 0.6673, 0.9326], ["O", "2i", 0.4573, 0.3624, 0.6301], ["O", "2i", 0.4665, 0.9065, 0.638]], "relaxed_in": "r²SCAN+U (U = 2.4 eV on Ni)", "starting_structure": "a calculated one from the Materials Project"}, "values": {"magnetic_order": "antiferromagnetic", "kind_of_order_is_decided_in_this_method": true, "net_moment_μB_per_formula_unit": 0.0, "site_moments_μB": {"Ni1": [1.62, -1.62], "Ni2": [1.66, -1.66], "Ni3": [1.65, -1.65], "Ni4": [1.09, -1.09], "Ni5": [1.63, -1.63], "Ni6": [1.66, -1.66], "Ni7": [1.08, -1.08], "O1": [0.06, -0.06], "O2": [0.05, -0.05], "O3": [0.1, -0.1], "O5": [0.06, -0.06], "O6": [0.08, -0.08], "O7": [0.17, -0.17]}, "list_of_orders": [{"order": "spins opposed in none of the Ni4–Ni4 pairs at 2.79 Å, none of the Ni5–Ni6 pairs at 2.87 Å, all of the Ni3–Ni7 pairs at 2.88 Å, none of the Ni5–Ni7 pairs at 4.07 Å, all of the Ni3–Ni6 pairs at 4.08 Å and all of the Ni3–Ni5 pairs at 4.12 Å", "energy_meV_per_magnetic_atom": -29}, {"order": "spins opposed in all of the Ni4–Ni4 pairs at 2.79 Å, all of the Ni5–Ni6 pairs at 2.87 Å, all of the Ni3–Ni7 pairs at 2.88 Å, none of the Ni5–Ni7 pairs at 4.07 Å, all of the Ni3–Ni6 pairs at 4.08 Å and none of the Ni3–Ni5 pairs at 4.12 Å", "energy_meV_per_magnetic_atom": -25}, {"order": "spins opposed in none of the Ni4–Ni4 pairs at 2.79 Å, all of the Ni5–Ni6 pairs at 2.87 Å, none of the Ni3–Ni7 pairs at 2.88 Å, none of the Ni5–Ni7 pairs at 4.07 Å, all of the Ni3–Ni6 pairs at 4.08 Å and none of the Ni3–Ni5 pairs at 4.12 Å", "energy_meV_per_magnetic_atom": -21}, {"order": "the ground state's order (spins opposed in all of the Ni4–Ni4 pairs at 2.79 Å, none of the Ni5–Ni6 pairs at 2.87 Å, all of the Ni3–Ni7 pairs at 2.88 Å, all of the Ni5–Ni7 pairs at 4.07 Å, all of the Ni3–Ni6 pairs at 4.08 Å and all of the Ni3–Ni5 pairs at 4.12 Å)", "energy_meV_per_magnetic_atom": -16.8}, {"order": "parallel spins", "energy_meV_per_magnetic_atom": 0}, {"order": "spins opposed in none of the Ni4–Ni4 pairs at 2.79 Å, all of the Ni5–Ni6 pairs at 2.87 Å, all of the Ni3–Ni7 pairs at 2.88 Å, all of the Ni5–Ni7 pairs at 4.07 Å, all of the Ni3–Ni6 pairs at 4.08 Å and all of the Ni3–Ni5 pairs at 4.12 Å", "energy_meV_per_magnetic_atom": 0.3}]}, "ground_state": {"method": "r²SCAN+U", "program": "dft", "energy_above_hull_meV_per_atom": 56}, "notes_on_the_results": {"notes": ["By their coarse meshes of k-points, the list's energies can be several meV off.", "Spins are opposed in all of the Ni4–Ni4 pairs at 2.78 Å and in all of the Ni2–Ni7 pairs at 2.86 Å. The pairs that O bridges at over 140° are Ni–O–Ni at 4.08 Å (166 to 179°) and 4.18 Å (167 to 168°), half opposed; and Ni–O–Ni at 4.13 Å (175 to 177°) and 4.21 Å (168 to 177°), all opposed.", "This is the lowest state found from 59 collinear starts. The list's distances and energies, per Ni, are from rougher runs with fewer k-points, on the structure relaxed from parallel spins. With the two compared states relaxed and with the full k-points, this state lies 53 meV per Ni below parallel spins. The order that is lowest in the list ends 12.2 meV per Ni above this one. The list leaves out further states, from −20 up.", "This order ends lower than in the list, after a relaxation that strains the crystal by up to 2.0% and shifts atoms by up to 0.10 Å.", "The electrons with a U may settle in several states, and this is the lowest that a search found in this cell."]}}